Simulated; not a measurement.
{"formula": "Sc5SeS4", "space_group": "Immm", "property": "Bader charges", "method": {"name": "r²SCAN, with Bader's analysis of the density", "program": "our DFT code", "known_error": "In our tests on over 100 crystals, our DFT code's and VASP's mean charges of an element differed by 0.01 e in the median, and by about 0.3 e at most, in perchlorates, where our DFT code's match a calculation with all the electrons."}, "notes": ["A Bader charge is not an oxidation state: in a salt it's usually smaller, and in an alloy it also counts how the atoms share the space.", "Our own script averages the atoms' charges, and gives any maximum of the density on a bond between two like atoms of a non-metal or metalloid to those atoms.", "Electrons between the atoms, as in an electride, count as an atom's unless the density has a maximum there."], "caution": "The crystal's structure or ground state is in some doubt; see the notes after the results.", "values": {"mean_charges_e": {"Sc": 1.61, "Se": -1.52, "S": -1.64}, "mean_basin_volumes_Å3": {"Sc": 10.9, "Se": 27.6, "S": 25.0}}, "structure": {"cell": {"a": 3.714, "b": 5.268, "c": 18.603}, "sites": [["Sc", "2a", 0, 0, 0], ["Sc", "4i", 0, 0, 0.1997], ["Sc", "4i", 0, 0, 0.3928], ["Se", "2d", 0.5, 0, 0.5], ["S", "4j", 0.5, 0, 0.1002], ["S", "4j", 0.5, 0, 0.2975]], "relaxed_in": "r²SCAN", "starting_structure": "a calculated one from the Alexandria database"}, "ground_state": {"method": "r²SCAN", "program": "our DFT code", "energy_above_hull_meV_per_atom": 42, "magnetic_order": "none"}, "notes_on_the_results": {"notes": ["The remaining notes are on the crystal's structure and ground state.", "Another structure of this formula, one from Alexandria in space group R-3m, lies 9 meV per atom below the crystal."]}, "run_times": {"this_property": ["Our DFT code, r²SCAN single point with Bader charges (10 atoms, 480 k-points): 27 s on 4 vCPUs (AMD EPYC)."]}}